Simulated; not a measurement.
{"formula": "CuCdF6", "space_group": "R-3", "property": "orbital make-up of the electronic states", "method": {"name": "r²SCAN, with Löwdin's projections of the states", "program": "our DFT code", "known_error": "In our tests on 61 crystals, our DFT code and VASP agreed within 0.05 eV on a centre and 1 point on a share nine times in ten, but another choice of orbitals often changes a share by 10 to 60% of itself, and typically moves a centre by 0.1 eV, or by 0.3 for an early metal's d and 0.7 for a metal's p."}, "notes": ["Our DFT code projects the states on free atoms' orbitals, made orthogonal by Löwdin's method, and our own script averages over energy, so counts and shares are approximate.", "A shell's centre is the mean energy of the middle 80% of its filled states, over all its element's atoms, and its marks are the means around their 10% and 90% points. Its count includes its share of the bonds, so a formally empty shell has one too.", "What a shell has below the lowest energy that is counted, as in the 2s bands of N, O and F, is left out, so its count can be short.", "In our tests against measurement (in arXiv:1505.05245 and arXiv:2007.11150), r²SCAN put the d states of Zn and Cd 1.6 to 3.2 eV too high.", "Energies are from the Fermi level, and states are counted down to −12 eV, or −17 for Cd 4d. A shell may have gaps between its marks, so its centre is a mean and needn't be a level. Weight in a distant band can pull a mark far out, and the centre too.", "Densities of states are of both spins, and are converged to about 5%, except beside narrow peaks and in dips. Those at the Fermi level are averaged over about 0.1 eV, so beside a steep edge they take in its tail.", "The rest of the states lies in shells that aren't named, such as most elements' outer s, or in no orbital, as between the atoms. Most metals' empty p shells aren't projected on, so their neighbours' counts and shares take in part of that weight.", "The remaining notes are on the crystal's structure and ground state.", "Without a U, r²SCAN can turn an insulating oxide or halide with moments into a metal.", "r²SCAN can give a metal moments that are too large, or that the real one lacks, and can choose the wrong order."], "caution": "The crystal's structure or ground state is in some doubt; see the notes after the results.", "values": {"filled_shells": {"Cu 3d": {"electrons_per_atom": 8.6, "centre_eV": -4.29, "lower_mark_eV": -6.1, "upper_mark_eV": -1.4}, "Cd 4d": {"electrons_per_atom": 9.9, "centre_eV": -5.36, "lower_mark_eV": -6.4, "upper_mark_eV": -2.9}, "F 2p": {"electrons_per_atom": 5.6, "centre_eV": -2.38, "lower_mark_eV": -5.3, "upper_mark_eV": -1.0}}, "states_at_the_fermi_level_per_eV_per_atom": 0.2, "mean_states_per_eV_per_atom_in_ranges_from_the_fermi_level": {"−1.5 to 0 eV": 1.01, "−0.3 to 0 eV": 0.21, "0 to 0.3 eV": 0.37, "0 to 1.5 eV": 0.25}, "shares_at_the_fermi_level_percent": {"F 2p": 65, "Cu 3d": 29, "Cd 4d": 4, "the rest": 2}, "states_at_the_fermi_level_per_eV_per_atom_of_its_element": {"Cu 3d": 0.48, "Cd 4d": 0.061, "F 2p": 0.18}}, "structure": {"cell": {"a": 5.04, "c": 13.968}, "sites": [["Cu", "3a", 0, 0, 0], ["Cd", "3b", 0, 0, 0.5], ["F", "18f", -0.0032, 0.2933, 0.076]], "relaxed_in": "r²SCAN", "starting_structure": "a calculated one from the Alexandria database"}, "ground_state": {"method": "r²SCAN", "program": "our DFT code", "energy_above_hull_meV_per_atom": 53, "magnetic_order": "ferromagnetic"}, "notes_on_the_results": {"notes": ["Within 1.5 eV of the Fermi level the density of states, per eV and atom and averaged over about 0.1 eV, is highest (2.05) at the lower end of that range. Unaveraged, it is under 0.002, as in a gap or a very light band, from about +0.41 to +0.76 eV.", "The remaining notes are on the crystal's structure and ground state.", "A distortion to a lower symmetry strains the crystal by up to 2.2% and shifts atoms by up to 0.03 Å, which is averaged out in the structure that is given."]}, "run_times": {"this_property": ["Our DFT code, r²SCAN single point with density of states (16 atoms, 245 k-points, 1,404-point k-mesh for the density of states, spin-polarised): 89 s on 16 vCPUs (AMD EPYC)."]}}